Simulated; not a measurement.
{"formula": "Ba3Cu4Sb4", "space_group": "C2/m", "property": "relaxed structure and formation energy", "method": {"name": "r²SCAN+rVV10", "program": "dft"}, "notes": ["A learned potential took the relaxation's first steps, and DFT finished it. No distortion of lower symmetry was looked for, except any that an order of spins or orbitals brings, so the crystal may be unstable against one.", "The values with spin–orbit coupling rest on a further run, with no atom moved. All the others leave it out.", "The hull is built from a list of measured and predicted phases of these elements, in the same method. Most of those were relaxed by a learned potential and then loosely by DFT, which in a few left the potential's cell as it was.", "In our tests the cohesive energies of 22 transition metals missed by 0.4 eV per atom on average, and a compound carries its elements' errors in proportion.", "The states at the Fermi level are averaged over about 0.1 eV.", "A label such as Ba1 counts that element's sites, in the structure's order.", "The formation energy is relative to bcc Ba, fcc Cu and rhombohedral Sb.", "Our list of phases has no other structure of this formula, so none was compared."], "structure": {"cell": {"a": 26.729, "b": 4.584, "c": 4.798, "beta": 100.2}, "sites": [["Ba", "2a", 0, 0, 0], ["Ba", "4i", 0.344, 0, 0.8471], ["Cu", "4i", 0.0998, 0, 0.6], ["Cu", "4i", 0.2507, 0, 0.2274], ["Sb", "4i", 0.1984, 0, 0.6834], ["Sb", "4i", 0.4438, 0, 0.4446]], "relaxed_in": "r²SCAN+rVV10", "before_relaxation": {"source": "a calculated one from the Alexandria database", "space_group": "C2/m", "cell": {"a": 27.058, "b": 4.644, "c": 4.851, "beta": 100.17}, "sites": [["Ba", "2a", 0, 0, 0], ["Ba", "4i", 0.3443, 0, 0.8469], ["Cu", "4i", 0.0996, 0, 0.5999], ["Cu", "4i", 0.2506, 0, 0.2309], ["Sb", "4i", 0.1983, 0, 0.6845], ["Sb", "4i", 0.4439, 0, 0.4441]]}}, "values": {"formation_energy_eV_per_atom": -0.684, "energy_above_hull_meV_per_atom": 26, "cohesive_energy_eV_per_atom": 3.81, "band_gap_eV": 0.0, "states_at_fermi_level_per_eV_per_atom": 0.16, "unenhanced_sommerfeld_coefficient_mJ_per_K2_per_mol_of_atoms": 0.39, "density_g_per_cm3": 6.62, "volume_Å3_per_atom": 26.3, "magnetic_order": "none", "formation_energy_with_spin_orbit_eV_per_atom": -0.684, "band_gap_with_spin_orbit_eV": 0.0, "states_at_fermi_level_with_spin_orbit_per_eV_per_atom": 0.17, "dimensions_of_bonding": 3, "is_polar": false, "nearest_neighbours_Å": {"Cu–Sb": 2.56, "Ba–Cu": 3.34}, "neighbours": {"Ba1": "4 Cu (2 at 3.55 and 2 at 3.56 Å) and 8 Sb at 3.63 Å", "Ba2": "8 Cu at 3.34 to 3.64 Å and 6 Sb at 3.46 to 3.56 Å [1 more Sb at 3.83 Å]", "Cu1": "3 Sb (2 at 2.56 and 1 at 2.59 Å) and 6 Ba at 3.55 to 3.64 Å", "Cu2": "4 Sb (2 at 2.66, 1 at 2.73 and 1 at 2.80 Å), 4 Cu (2 at 3.16 and 2 at 3.48 Å) and 4 Ba (1 at 3.34, 2 at 3.39 and 1 at 3.53 Å)", "Sb1": "5 Cu at 2.59 to 2.80 Å and 4 Ba (2 at 3.46 and 2 at 3.54 Å) [1 more Ba at 3.83 Å]", "Sb2": "2 Cu at 2.56 Å (127° apart), 1 Sb at 2.95 Å and 6 Ba (1 at 3.55, 1 at 3.56 and 4 at 3.63 Å)"}, "lowest_mixture_of_other_formulas": [{"formula": "BaCuSb", "space_group": "P6_3/mmc", "share_of_atoms": 0.545, "formation_energy_eV_per_atom": -0.837, "structure_is_from": "the Materials Project"}, {"formula": "BaCu2Sb2", "space_group": "P4/nmm", "share_of_atoms": 0.455, "formation_energy_eV_per_atom": -0.557, "structure_is_from": "the Materials Project"}], "energy_above_that_mixture_meV_per_atom": 26}, "notes_on_the_results": {"notes": ["The relaxed crystal is itself among the listed phases, one from Alexandria.", "No lower state came from starting with parallel spins.", "It has no gap, as the valence and conduction bands overlap, by at least 0.57 eV.", "With spin–orbit coupling it has no gap, as the valence and conduction bands overlap by at least 0.56 eV. Without it there is none, as they overlap by at least 0.57 eV. The two overlaps come from different k-points, so a change in them needn't all be the coupling's."], "on_the_method": {"known_error": "On compounds with a large volume per atom in our tests, it missed measured formation enthalpies by 0.06 eV per atom and volumes by 1.7% on average. Its competing phases and elements may have used any of our builds. Put on one zero, their energies agreed within 0.13 meV per atom in nine of ten, but about one magnetic run in fifty ended in another state."}}, "run_times": {"relaxation_and_ground_state": ["The learned potential PET-MAD, first guess at the structure, which DFT may not use (11 atoms): 12 s on 4 vCPUs (AMD EPYC).", "r²SCAN+rVV10 single point (11 atoms, 35 k-points, spin-polarised): 23 s on 4 vCPUs (Intel Xeon).", "r²SCAN+rVV10 single point, 3 runs (11 atoms, 120 k-points, light settings): from 7 s to 15 s (spin-polarised) on 16 vCPUs, summing to 36 s.", "r²SCAN+rVV10 relaxation, 2 runs (11 atoms): 23 s (324 k-points, 3 steps) and 24 s (128 k-points, 8 steps) on 16 vCPUs.", "r²SCAN+rVV10 single point with band energies, 3 runs (11 atoms, 144 k-points): from 9 s (bands at 19 k-points) to 38 s (bands at 222 k-points) on 16 vCPUs, summing to 62 s.", "r²SCAN+rVV10 single point with density of states (11 atoms, 100 k-points, 800-point k-mesh for the density of states): 14 s on 16 vCPUs (AMD EPYC).", "r²SCAN+rVV10+SOC single point with density of states (11 atoms, 100 k-points, 800-point k-mesh for the density of states): 2.0 min on 16 vCPUs (Intel Xeon).", "r²SCAN+rVV10+SOC single point with band energies (11 atoms, 100 k-points, bands at 13 k-points): 19 s on 16 vCPUs (AMD EPYC).", "Together these used 83 vCPU-minutes."]}}